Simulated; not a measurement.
{"formula": "CsTi3Bi5", "space_group": "P6/mmm", "property": "the elastic constants, and the bulk, shear and Young's moduli, in a hybrid", "method": {"name": "small strains in a hybrid, starting from the crystal as relaxed in r²SCANh", "program": "dft", "run_in": "r²SCANh", "in_general": "The crystal is strained slightly along each independent direction, in the hybrid that relaxed it and its own magnetic order. Each cell's atoms are relaxed on a coarse k-mesh, and r²SCAN's change of stress on a fine one corrects for that, except in a magnetic or correlated insulator, or where a strain nearly closes r²SCAN's gap. The moduli are Hill's means at 0 K. The DFT code relaxes the crystal and each strained cell's atoms, and gives the stresses. Our own scripts combine them and fit the constants.", "caveats": ["Those differ slightly, which adds to the error of any difference between the runs, and can by itself fail a check."]}, "caution": "Some of these results are doubtful; see the notes after them.", "values": {"bulk_modulus_in_GPa": null, "shear_modulus_in_GPa": null, "Young's_modulus_in_GPa": null}, "structure": {"cell": {"a": 5.782, "c": 9.758}, "sites": [["Cs", "1a", 0, 0, 0], ["Ti", "3g", 0.5, 0, 0.5], ["Bi", "1b", 0, 0, 0.5], ["Bi", "4h", "1/3", "2/3", 0.2508]], "relaxed_in": "r²SCANh", "starting_structure": "a calculated one from the Open Quantum Materials Database"}, "notes_on_the_results": {"notes": ["There are no reliable elastic constants in r²SCANh. A strained cell lies 2.2 meV per atom lower than it would if its stress were linear in the strain, so the stresses give no reliable elastic constants. That can happen where a strain lets an open shell's orbitals or spins settle into another state, or where the crystal is near an instability.", "A linear fit to the stresses all the same gives, in GPa, C₁₁ = 91.6, C₁₂ = 34.0, C₁₃ = 11.2, C₃₃ = 21.0, C₄₄ = 9.1 (atoms relaxed under strains of about 2%, x along a and y in the plane of a and b). Hill's mean of those gives a bulk modulus of 27.3 GPa and a shear modulus of 16.2 GPa. These numbers may be far off, and don't count as results."]}, "run_times": {"this_calculation": ["r²SCAN relaxation in a fixed cell for the elastic constants, 10 runs (9 atoms, 600 k-points, spin-polarised): from 1.7 min (3 steps) to 7.2 min (4 steps) on 16 vCPUs, summing to 34 min.", "r²SCANh relaxation in a fixed cell for the elastic constants, 8 runs (9 atoms, 32 k-points, spin-polarised): from 3.5 min (4 steps) to 17 min (5 steps) on 16 vCPUs, summing to 63 min.", "r²SCAN single point for the elastic constants, 18 runs (9 atoms, spin-polarised): from 17 s (32 k-points) to 35 s (48 k-points) on 4 vCPUs (Intel Xeon), summing to 7.5 min.", "r²SCAN single point for the elastic constants, 10 runs (9 atoms, 600 k-points, spin-polarised): 32 s to 7.1 min each on 16 vCPUs, summing to 21 min.", "r²SCANh single point for the elastic constants, 4 runs (9 atoms, 48 k-points, spin-polarised): 4.0 to 12 min each on 16 vCPUs (Intel Xeon), summing to 36 min.", "Together these used 42 vCPU-hours."]}}